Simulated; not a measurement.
{"formula": "Na3BeAlSi2O8", "space_group": "P2_12_12", "property": "relaxed structure and formation energy", "method": {"name": "r²SCAN", "program": "dft", "known_error": "On oxides and halides in our tests, it missed measured formation enthalpies by 0.07 eV per atom and volumes by 1% on average. Its competing phases and elements may have used any of our builds. Put on one zero, their energies agreed within 0.13 meV per atom in nine of ten, but about one magnetic run in fifty ended in another state."}, "notes": ["A learned potential took the relaxation's first steps, and DFT finished it. No distortion of lower symmetry was looked for, except any that an order of spins or orbitals brings, so the crystal may be unstable against one.", "The hull is built from a list of measured and predicted phases of these elements, in the same method. Most of those were relaxed by a learned potential and then loosely by DFT, which in a few left the potential's cell as it was.", "A label such as Na1 counts that element's sites, in the structure's order.", "Our list of phases has no other structure of this formula, so none was compared.", "The gap in r²SCAN is typically 20 to 30% too narrow, by our tests."], "values": {"formation_energy_eV_per_atom": -2.829, "energy_above_hull_meV_per_atom": 0, "cohesive_energy_eV_per_atom": 5.67, "band_gap_eV": 5.08, "gap_is_direct": true, "least_direct_gap_eV": 5.08, "density_g_per_cm3": 2.69, "volume_Å3_per_atom": 11.92, "magnetic_order": "none", "dimensions_of_bonding": 3, "is_polar": false, "nearest_neighbours_Å": {"Si–O": 1.61, "Be–O": 1.62, "Al–O": 1.75, "Na–O": 2.28}, "neighbours": {"Na1": "6 O (2 at 2.28, 2 at 2.30 and 2 at 2.65 Å)", "Na2": "5 O at 2.29 to 2.46 Å [1 more O at 3.04 Å]", "Be": "4 O (2 at 1.62 and 2 at 1.65 Å) [BeO₄ tetrahedron, angles 104 to 111°]", "Al": "4 O at 1.75 Å [AlO₄ tetrahedron]", "Si": "4 O (2 at 1.61 and 2 at 1.65 Å) [SiO₄ tetrahedron, angles 104 to 113°]", "O1 and O4": "1 Si at 1.65 Å, 1 Al at 1.75 Å (Si–O–Al 135 to 137°) and 2 Na at 2.28 to 2.65 Å", "O2 and O3": "1 Si at 1.61 Å, 1 Be at 1.62 to 1.65 Å and 2 Na at 2.29 to 2.46 Å"}, "shortest_distances_of_other_pairs_Å": {"Na–Be": 2.8, "Na–Si": 2.98, "Be–Si": 3.09, "Al–Si": 3.14, "Na–Al": 3.4, "Na–Na": 3.41}, "lowest_mixture_of_other_formulas": [{"formula": "Na2BeSiO4", "space_group": "P2_1/c", "share_of_atoms": 0.533, "formation_energy_eV_per_atom": -2.679, "structure_is_from": "the Materials Project"}, {"formula": "NaAlSiO4", "space_group": "Pca2_1", "share_of_atoms": 0.467, "formation_energy_eV_per_atom": -2.976, "structure_is_from": "the Materials Project"}], "energy_above_that_mixture_meV_per_atom": -11}, "measured": ["Measured: density 2.4 g/cm³ (orthorhombic, single crystal, measured density)."], "structure": {"cell": {"a": 6.843, "b": 7.173, "c": 7.282}, "sites": [["Na", "2a", 0, 0, 0.0332], ["Na", "4c", 0.2488, 0.213, 0.6765], ["Be", "2a", 0, 0, 0.4319], ["Al", "2b", 0, 0.5, 0.9648], ["Si", "4c", 0.2359, 0.8025, 0.7402], ["O", "4c", 0.0438, 0.6975, 0.8291], ["O", "4c", 0.0822, 0.1638, 0.2928], ["O", "4c", 0.174, 0.914, 0.5573], ["O", "4c", 0.2036, 0.4607, 0.1048]], "relaxed_in": "r²SCAN", "before_relaxation": {"source": "a calculated one from the Materials Project", "space_group": "P2_12_12", "cell": {"a": 6.932, "b": 7.26, "c": 7.374}, "sites": [["Na", "2a", 0, 0, 0.0334], ["Na", "4c", 0.247, 0.2134, 0.676], ["Be", "2a", 0, 0, 0.4334], ["Al", "2b", 0, 0.5, 0.9668], ["Si", "4c", 0.2355, 0.8006, 0.7404], ["O", "4c", 0.0447, 0.6964, 0.8312], ["O", "4c", 0.0841, 0.1617, 0.2943], ["O", "4c", 0.1715, 0.9116, 0.5585], ["O", "4c", 0.2028, 0.4588, 0.1058]]}}, "notes_on_the_results": {"notes": ["Through its 6 O, Na1 shares edges with 2 Na, 1 Be and 2 Si, and corners with 2 Na (Na–O–Na 92°), 4 Al and 2 Si. Through its 5 O, Na2 shares edges with 1 Na, 1 Be and 1 Si, and corners with 3 Na (Na–O–Na 92 to 142°), 1 Be, 2 Al and 3 Si. Through its 4 O, Be shares edges with 3 Na, and corners with 2 Na and 4 Si. Through its 4 O, Al shares corners with 8 Na and 4 Si. Through its 4 O, Si shares edges with 2 Na, and corners with 4 Na, 2 Be and 2 Al.", "The formation energy is relative to bcc Na, hcp Be, fcc Al, diamond Si and O₂ molecules.", "The relaxed crystal is itself among the listed phases, one from the Materials Project, and the Materials Project or the COD lists a sample in its space group.", "No moments survive from a start with parallel spins.", "The band gap is direct, at Γ."]}, "run_times": {"relaxation_and_ground_state": ["r²SCAN single point (30 atoms, 36 k-points, spin-polarised): 35 s on 4 vCPUs (AMD EPYC).", "r²SCAN single point (30 atoms, 120 k-points): 17 s on 16 vCPUs (AMD EPYC).", "r²SCAN relaxation (30 atoms, 36 k-points, 5 steps): 12 s on 16 vCPUs (AMD EPYC).", "r²SCAN single point with band energies (30 atoms, 36 k-points, bands at 66 k-points): 22 s on 16 vCPUs (AMD EPYC).", "r²SCAN single point with band energies (30 atoms, 36 k-points, bands at 10 k-points): 28 s on 4 vCPUs (AMD EPYC).", "Together these used 18 vCPU-minutes."]}}